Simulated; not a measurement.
{"formula": "Ba2HfTaS6", "space_group": "R-3m", "property": "Bader charges", "method": {"name": "r²SCAN, with Bader's analysis of the density", "program": "our DFT code", "known_error": "In our tests on over 100 crystals, our DFT code's and VASP's mean charges of an element differed by 0.01 e in the median, and by about 0.3 e at most, in perchlorates, where our DFT code's match a calculation with all the electrons."}, "notes": ["Sites are numbered by element in the order of the structure's list, and are given only where an element's atoms differ by 0.05 e or more.", "A Bader charge is not an oxidation state: in a salt it's usually smaller, and in an alloy it also counts how the atoms share the space.", "Our own script averages the atoms' charges, and gives any maximum of the density on a bond between two like atoms of a non-metal or metalloid to those atoms.", "Electrons between the atoms, as in an electride, count as an atom's unless the density has a maximum there.", "The values leave out spin–orbit coupling."], "caution": "The crystal's structure or ground state is in some doubt; see the notes after the results.", "structure": {"cell": {"a": 6.967, "c": 34.671}, "sites": [["Ba", "6c", 0, 0, 0.1269], ["Ba", "6c", 0, 0, 0.2924], ["Hf", "6c", 0, 0, 0.4167], ["Ta", "3a", 0, 0, 0], ["Ta", "3b", 0, 0, 0.5], ["S", "18h", 0.1643, 0.8357, 0.0401], ["S", "18h", 0.1645, 0.8355, 0.2078]], "relaxed_in": "r²SCAN", "starting_structure": "a calculated one from the Alexandria database"}, "values": {"mean_charges_e": {"Ba": 1.58, "Hf": 2.11, "Ta": 2.04, "S": -1.22}, "charges_of_unlike_sites_e": {"Ta1": 2.23, "Ta2": 1.86}, "mean_basin_volumes_Å3": {"Ba": 27.2, "Hf": 12.0, "Ta": 12.0, "S": 27.4}}, "ground_state": {"method": "r²SCAN", "program": "our DFT code", "energy_above_hull_meV_per_atom": 49, "magnetic_order": "none"}, "notes_on_the_results": {"notes": ["The remaining notes are on the crystal's structure and ground state.", "The ground state's bands, in r²SCAN, touch or overlap only slightly, and that functional can close a real gap.", "Spin–orbit coupling takes the ground state's density of states at the Fermi level from 0.09 to 0.12 per eV per atom."]}, "run_times": {"this_property": ["Our DFT code, r²SCAN single point with Bader charges (20 atoms, 196 k-points): 25 s on 16 vCPUs (Intel Xeon)."]}}